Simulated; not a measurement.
{"formula": "Rb2MgThTe4", "space_group": "P2/m", "property": "orbital make-up of the electronic states", "method": {"name": "r²SCAN+rVV10, with Löwdin's projections of the states", "program": "our DFT code", "known_error": "In our tests on 61 crystals, our DFT code and VASP agreed within 0.05 eV on a centre and 1 point on a share nine times in ten, but another choice of orbitals often changes a share by 10 to 60% of itself, and typically moves a centre by 0.1 eV, or by 0.3 for an early metal's d and 0.7 for a metal's p."}, "notes": ["Our DFT code projects the states on free atoms' orbitals, made orthogonal by Löwdin's method, and our own script averages over energy, so counts and shares are approximate.", "A shell's centre is the mean energy of the middle 80% of its filled states, over all its element's atoms, and its marks are the means around their 10% and 90% points. Its count includes its share of the bonds, so a formally empty shell has one too.", "Energies are from the valence-band top, and states are counted down to −12 eV, or −17 for Rb 4p, Th 6d, Te 5s and Te 5p. A shell may have gaps between its marks, so its centre is a mean and needn't be a level. Weight in a distant band can pull a mark far out, and the centre too.", "The shares of the highest filled and the lowest empty state are means over any states that are degenerate with them. Those within 0.3 eV can differ, since a flatter band nearby can outweigh that state.", "In reality the 5f states of Th are much changed by spin–orbit coupling and by correlation, which are left out, so their figures are only a rough guide.", "The rest of the states lies in shells that aren't named, such as most elements' outer s, or in no orbital, as between the atoms. Most metals' empty p shells aren't projected on, so their neighbours' counts and shares take in part of that weight.", "The d shell of Th is wide enough to take in part of the neighbours' states, so its weight in the filled states can be too high.", "The f shell of Th is empty in the free atom, so its count is mixed in from other states, and its weight in the filled states depends much on the projection.", "r²SCAN puts the empty f levels of Th too low, so their share of the lowest empty states can be too high.", "These states are calculated without spin–orbit coupling, which would split Rb 4p, Te 5p, Th 5f and Th 6d.", "The remaining notes are on the crystal's structure and ground state.", "The gap in r²SCAN+rVV10 is typically 20 to 30% too narrow, by our tests.", "With spin–orbit coupling a gap in r²SCAN+rVV10 is usually too narrow, so it needn't be nearer the real one than the gap without."], "structure": {"cell": {"a": 7.736, "b": 4.538, "c": 8.853, "beta": 107.66}, "sites": [["Rb", "1a", 0, 0, 0], ["Rb", "1e", 0.5, 0.5, 0], ["Mg", "1f", 0, 0.5, 0.5], ["Th", "1g", 0.5, 0, 0.5], ["Te", "2m", 0.2235, 0, 0.6934], ["Te", "2n", 0.2602, 0.5, 0.2933]], "relaxed_in": "r²SCAN+rVV10", "starting_structure": "a calculated one from the Alexandria database"}, "values": {"filled_shells": {"Rb 4p": {"electrons_per_atom": 6.0, "centre_eV": -11.02, "lower_mark_eV": -11.2, "upper_mark_eV": -10.6}, "Th 6d": {"electrons_per_atom": 2.3, "centre_eV": null, "lower_mark_eV": null, "upper_mark_eV": -0.9}, "Th 5f": {"electrons_per_atom": 0.6, "centre_eV": -0.89, "lower_mark_eV": -3.2, "upper_mark_eV": -0.3}, "Te 5s": {"electrons_per_atom": 1.8, "centre_eV": -9.8, "lower_mark_eV": -10.6, "upper_mark_eV": -9.0}, "Te 5p": {"electrons_per_atom": 4.9, "centre_eV": -1.42, "lower_mark_eV": -2.8, "upper_mark_eV": -0.4}}, "shares_within_0.3_eV_of_the_valence_band_top_percent": {"Te 5p": 90, "Th 5f": 5, "Th 6d": 2, "the rest": 3}, "shares_within_0.3_eV_of_the_conduction_band_bottom_percent": {"Th 6d": 71, "Te 5p": 8, "Th 5f": 6, "Te 5s": 1, "the rest": 15}, "shares_of_the_highest_filled_state_percent": {"Te 5p": 84, "Th 5f": 13, "the rest": 2}, "shares_of_the_lowest_empty_state_percent": {"Th 6d": 75, "Te 5p": 6, "the rest": 19}}, "ground_state": {"method": "r²SCAN+rVV10", "program": "our DFT code", "energy_above_hull_meV_per_atom": 32, "magnetic_order": "none"}, "notes_on_the_results": {"notes": ["Part of Th 6d lies far down, among the s bands, which pull its lower mark down to −9.2 eV, and can pull its centre too, which comes out at −2.66 eV, so neither is given as a value.", "The highest energy at which Rb 4p holds most of the states is −10.84 eV, and the next band begins 0.15 eV above that."]}, "run_times": {"this_property": ["Our DFT code, r²SCAN+rVV10 single point with density of states (8 atoms, 72 k-points, 672-point k-mesh for the density of states): 37 s on 16 vCPUs (Intel Xeon)."]}}